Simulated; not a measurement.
{"material": "ErPt₂ on CdZnTe₂(110)", "family": "metallic compounds on III–V and II–VI semiconductors", "design": {"semiconductor": "CdZnTe2", "face": "(110)", "contact": "ErPt2"}, "name": "ErPt₂ on CdZnTe₂(110)", "semiconductor": "CdZnTe2", "semiconductor_face": "(110)", "contact": "ErPt2", "contact_structure": "relaxed from COD 1524291", "contact_space_group": "Fd-3m", "spin": "none, so any magnetic order is left out", "terminating_element": null, "segregated_element": null, "method": "Periodic cells of alternating semiconductor and contact, each with two interfaces and its own orientation of the contact, which takes the strain. The learned potential PET-MAD chose each cell's endings and arrangement. Our DFT code then relaxed all but the semiconductor's middle in r²SCAN (PAW, 480 eV). A barrier joins r²SCAN's Fermi level to the bulk's HSE06 band edges through the electrostatic potential in that middle, with spin–orbit coupling in the valence edge. It and the interface energy are means of the cell's two interfaces. The interface energy is against the bulk semiconductor and the strained contact, whose strain energy is the learned potential's, at the chemical potentials given, which are in the middle of any range that is left free, and against the pure element for any added atoms. That with no reservoir has each cell at the potentials that favour it least, of those that the two crystals allow with the difference between the two mixed elements held as given. A relaxation has settled once its forces are under 0.12 eV/Å and the next step promises under 0.03 eV, or once they are under 0.35 eV/Å and two steps have gained under 0.03 eV.", "check_against_measurements": {"summary": "This method failed its comparison with measurements on such contacts. Against 47 published barriers of cleanly laid contacts on III–V crystals, nearly all pure metals and two on an antimony-covered face, it was 0.30 eV off (root mean square), and 0.19 eV too low on average. The difference between two contacts on one crystal was 0.22 eV off, which is worse than the 0.17 eV of predicting none, though the difference between two semiconductors under one metal did beat that. These compounds, the ordered alloys and interface energies are unchecked. So these values are this method's, and aren't known to be a real contact's.", "properties": {}}, "known_limit": "Where our DFT code holds a lanthanide's 4f shell in the core, it uses pslibrary's PAW files with an added f projector. That projector was set by agreement with VASP, so a repeat in VASP isn't wholly independent.", "notes": ["with one cell, the barrier is that of the arrangement found, and another search could give a different one", "the 4f electrons of Er are held in the core, as for a trivalent atom", "every interface is clean and at 0 K; the search lets the outer 3 to 4 Å of each crystal mix, which for a reactive metal can take up most or all of the contact, as that may be only 11 Å thick", "the search is short and can miss the lowest arrangement, and the barriers have no image lowering or band bending", "the k-mesh is shifted to leave out the zone's centre, so states at a band's very edge aren't sampled; a negative barrier means that the Fermi level lies in the band, and its size is rough", "VASP supplied the band edges' small steps from the k-mesh to the true extrema, and the spin–orbit shift", "the learned potential was given Y in place of Er", "the two mixed elements' chemical potentials differ as the energies of formation of CdTe and ZnTe do, or as nearly as the contact allows", "CdZnTe₂ is an ordered crystal, which stands for the alloy with equal parts", "a parent compound's calculated gap is 0.2 to 0.4 eV too narrow, so this crystal's is probably narrower than the real alloy's", "the comparison with measurements above has no II–VI crystal; in a separate one, electron barriers on ZnS, ZnTe and CdTe were nearly 0.4 eV too low"], "caution": "Some of these results are doubtful; see the notes after them.", "electron_barrier_eV": 0.5, "hole_barrier_eV": 0.97, "hse06_band_gap_eV": 1.48, "interface_energy_J_per_m2": 0.26, "interface_energy_with_no_reservoir_J_per_m2": 1.17, "values_are": "means over the cells", "cells_without_a_result": 0, "barrier_standard_error_eV": 0.29, "barrier_standard_error_is": "from the difference between a cell's two interfaces", "chemical_potentials_against_the_elements_eV": {"Cd": -0.56, "Zn": -0.56, "Te": -0.56, "Er": -1.82, "Pt": -0.91}, "cells": [{"contact_face": "(110)", "contact_strains_percent": [2.8, 1.8], "area_angstrom2": 85.5, "formula": "Cd18Er24Pt41Te40Zn16", "electron_barrier_eV": 0.5, "hole_barrier_eV": 0.97, "interface_energy_J_per_m2": 0.26, "rough_electron_barriers_at_the_semiconductors_upper_and_lower_faces_from_the_field_in_its_middle_eV": [0.22, 0.79], "k_mesh": [4, 2, 1], "largest_force_eV_per_angstrom": 0.055, "relaxation_settled": true, "thickest_mixed_layer_angstrom": 0.0, "contact_atoms": 65, "contact_atoms_over_3.6_angstrom_from_the_semiconductors": 46, "structure_from_the_learned_potential": {"lattice_angstrom": [[4.468, 6.376, 0.0], [-8.936, 6.376, 0.0], [0.615, -1.374, 42.947]], "species": ["Pt", "Pt", "Pt", "Pt", "Er", "Er", "Er", "Er", "Pt", "Pt", "Pt", "Pt", "Pt", "Pt", "Pt", "Er", "Er", "Er", "Er", "Te", "Zn", "Te", "Te", "Te", "Te", "Te", "Cd", "Te", "Cd", "Cd", "Zn", "Te", "Zn", "Te", "Zn", "Te", "Te", "Cd", "Te", "Cd", "Te", "Cd", "Zn", "Te", "Zn", "Te", "Zn", "Te", "Te", "Cd", "Te", "Cd", "Te", "Cd", "Zn", "Te", "Zn", "Te", "Zn", "Te", "Te", "Cd", "Te", "Cd", "Te", "Cd", "Zn", "Te", "Zn", "Te", "Zn", "Te", "Te", "Cd", "Te", "Cd", "Te", "Cd", "Te", "Te", "Zn", "Zn", "Zn", "Te", "Cd", "Cd", "Te", "Cd", "Te", "Te", "Te", "Te", "Er", "Te", "Er", "Er", "Er", "Pt", "Pt", "Pt", "Pt", "Pt", "Pt", "Er", "Er", "Pt", "Pt", "Pt", "Er", "Er", "Pt", "Pt", "Pt", "Pt", "Pt", "Er", "Er", "Er", "Er", "Pt", "Pt", "Pt", "Pt", "Pt", "Pt", "Pt", "Pt", "Er", "Er", "Er", "Er", "Pt", "Pt", "Pt", "Pt", "Pt", "Pt", "Pt", "Pt"], "cartesian_positions_angstrom": [[1.838, 3.185, -17.091], [-4.841, 8.005, -16.94], [-2.573, 6.5, -16.842], [-0.423, 4.79, -16.786], [-3.09, 3.261, -16.84], [-2.019, 9.494, -16.734], [-7.496, 6.46, -16.719], [2.259, 6.221, -16.508], [-0.38, 2.045, -15.828], [-0.289, 7.28, -15.516], [-4.996, 10.52, -15.528], [-4.612, 5.648, -15.272], [-2.681, 11.129, -14.488], [-2.59, 1.945, -14.38], [-0.51, 9.616, -14.152], [-1.942, 5.215, -14.132], [-4.129, 8.254, -14.097], [1.464, 3.311, -14.251], [4.149, 6.322, -13.322], [1.071, 6.022, -13.232], [-5.09, 5.371, -12.714], [-1.099, 2.824, -12.411], [-1.761, 7.954, -12.367], [-6.472, 7.701, -12.191], [-4.497, 11.388, -10.28], [-4.499, 4.865, -10.103], [-2.339, 9.57, -10.046], [0.081, 5.074, -9.882], [2.221, 3.282, -9.917], [-2.133, 3.429, -9.729], [-4.491, 6.366, -7.85], [-2.273, 7.849, -7.826], [-8.928, 6.312, -7.902], [-6.712, 7.805, -7.812], [0.004, 6.435, -7.716], [2.27, 7.827, -7.792], [-4.468, 4.912, -5.585], [-2.234, 9.564, -5.585], [-4.468, 11.288, -5.585], [2.234, 3.188, -5.585], [0.0, 4.912, -5.585], [-2.234, 3.188, -5.585], [-4.468, 6.376, -3.351], [-2.234, 7.841, -3.351], [-8.936, 6.376, -3.351], [-6.702, 7.841, -3.351], [0.0, 6.376, -3.351], [2.234, 7.841, -3.351], [-4.468, 4.912, -1.117], [-2.234, 9.564, -1.117], [-4.468, 11.288, -1.117], [2.234, 3.188, -1.117], [0.0, 4.912, -1.117], [-2.234, 3.188, -1.117], [-4.468, 6.376, 1.117], [-2.234, 7.841, 1.117], [-8.936, 6.376, 1.117], [-6.702, 7.841, 1.117], [0.0, 6.376, 1.117], [2.234, 7.841, 1.117], [-4.468, 4.912, 3.351], [-2.234, 9.564, 3.351], [-4.468, 11.288, 3.351], [2.234, 3.188, 3.351], [0.0, 4.912, 3.351], [-2.234, 3.188, 3.351], [-4.468, 6.376, 5.585], [-2.234, 7.841, 5.585], [-8.936, 6.376, 5.585], [-6.702, 7.841, 5.585], [0.0, 6.376, 5.585], [2.234, 7.841, 5.585], [-4.475, 4.942, 7.859], [-2.246, 9.622, 7.727], [-4.472, 11.32, 7.893], [2.274, 3.153, 7.832], [0.036, 4.892, 7.792], [-2.229, 3.245, 7.726], [2.256, 7.805, 9.906], [-2.247, 7.835, 9.929], [-0.009, 6.396, 9.958], [-4.472, 6.367, 10.116], [-4.442, 12.754, 10.169], [-6.692, 7.866, 10.165], [-2.177, 3.347, 11.838], [-2.211, 9.692, 11.946], [0.028, 5.148, 12.273], [2.207, 3.312, 12.304], [-4.43, 5.003, 12.424], [-4.425, 11.408, 12.527], [-1.428, 1.94, 14.288], [-2.467, 8.175, 14.369], [-1.95, 5.092, 14.791], [-6.435, 8.235, 14.904], [0.3, 8.258, 15.497], [-2.322, 11.148, 15.468], [2.9, 5.394, 15.476], [0.456, 3.532, 15.688], [-4.366, 6.605, 15.712], [-4.627, 9.272, 16.565], [-8.268, 7.231, 16.544], [-4.038, 4.285, 16.891], [0.109, 5.859, 16.843], [-1.474, 3.316, 17.905], [-2.452, 6.827, 17.912], [2.534, 6.696, 18.066], [-2.018, 9.853, 18.051], [-4.219, 11.444, 18.12], [1.943, 3.507, 18.155], [-5.872, 6.632, 18.194], [0.25, 8.258, 18.298], [-4.379, 4.24, 19.592], [0.342, 1.172, 19.257], [0.387, 5.866, 19.523], [-4.238, 8.974, 19.316], [-2.525, 1.93, 20.818], [-7.056, 4.973, 20.764], [3.065, 5.137, 20.737], [-1.434, 8.208, 20.821], [-4.213, 6.669, 20.81], [0.21, 3.452, 20.768], [-1.996, 5.072, 20.594], [-6.441, 8.302, 20.811], [-4.14, 9.12, 22.02], [0.125, 5.814, 22.155], [-4.08, 4.332, 22.254], [0.197, 0.973, 21.907], [-2.57, 6.662, 23.468], [1.97, 3.519, 23.401], [-1.388, 3.556, 23.457], [-5.929, 6.651, 23.357], [-4.203, 11.468, 23.459], [0.229, 8.229, 23.429], [-1.94, 9.904, 23.449], [2.456, 6.619, 23.34], [0.198, 1.254, 24.52], [-4.209, 4.117, 24.949], [-4.184, 9.032, 24.704], [0.293, 5.839, 24.785]]}, "structure_relaxed_in_r2scan": {"lattice_angstrom": [[4.468, 6.376, 0.0], [-8.936, 6.376, 0.0], [0.596, -1.345, 42.777]], "species": ["Pt", "Pt", "Pt", "Pt", "Er", "Er", "Er", "Er", "Pt", "Pt", "Pt", "Pt", "Pt", "Pt", "Pt", "Er", "Er", "Er", "Er", "Te", "Zn", "Te", "Te", "Te", "Te", "Te", "Cd", "Te", "Cd", "Cd", "Zn", "Te", "Zn", "Te", "Zn", "Te", "Te", "Cd", "Te", "Cd", "Te", "Cd", "Zn", "Te", "Zn", "Te", "Zn", "Te", "Te", "Cd", "Te", "Cd", "Te", "Cd", "Zn", "Te", "Zn", "Te", "Zn", "Te", "Te", "Cd", "Te", "Cd", "Te", "Cd", "Zn", "Te", "Zn", "Te", "Zn", "Te", "Te", "Cd", "Te", "Cd", "Te", "Cd", "Te", "Te", "Zn", "Zn", "Zn", "Te", "Cd", "Cd", "Te", "Cd", "Te", "Te", "Te", "Te", "Er", "Te", "Er", "Er", "Er", "Pt", "Pt", "Pt", "Pt", "Pt", "Pt", "Er", "Er", "Pt", "Pt", "Pt", "Er", "Er", "Pt", "Pt", "Pt", "Pt", "Pt", "Er", "Er", "Er", "Er", "Pt", "Pt", "Pt", "Pt", "Pt", "Pt", "Pt", "Pt", "Er", "Er", "Er", "Er", "Pt", "Pt", "Pt", "Pt", "Pt", "Pt", "Pt", "Pt"], "cartesian_positions_angstrom": [[1.848, 3.18, -17.061], [-4.867, 7.97, -16.928], [-2.574, 6.493, -16.75], [-0.431, 4.758, -16.71], [-3.043, 3.258, -16.851], [-1.942, 9.457, -16.647], [-7.49, 6.406, -16.703], [2.229, 6.215, -16.474], [-0.334, 1.978, -15.766], [-0.274, 7.207, -15.4], [-5.01, 10.504, -15.484], [-4.608, 5.612, -15.201], [-2.703, 11.125, -14.472], [-2.615, 2.065, -14.408], [-0.569, 9.595, -14.108], [-1.959, 5.174, -14.154], [-4.159, 8.19, -14.167], [1.463, 3.344, -14.272], [4.184, 6.362, -13.405], [1.136, 6.028, -13.218], [-5.1, 5.384, -12.702], [-1.067, 2.833, -12.426], [-1.832, 7.903, -12.401], [-6.463, 7.757, -12.228], [-4.496, 11.421, -10.311], [-4.51, 4.874, -10.1], [-2.356, 9.583, -10.096], [0.072, 5.067, -9.866], [2.236, 3.31, -9.941], [-2.153, 3.423, -9.748], [-4.492, 6.375, -7.855], [-2.281, 7.868, -7.846], [-8.923, 6.319, -7.924], [-6.707, 7.824, -7.825], [-0.008, 6.445, -7.717], [2.265, 7.829, -7.796], [-4.468, 4.912, -5.585], [-2.234, 9.564, -5.585], [-4.468, 11.288, -5.585], [2.234, 3.188, -5.585], [0.0, 4.912, -5.585], [-2.234, 3.188, -5.585], [-4.468, 6.376, -3.351], [-2.234, 7.841, -3.351], [-8.936, 6.376, -3.351], [-6.702, 7.841, -3.351], [0.0, 6.376, -3.351], [2.234, 7.841, -3.351], [-4.468, 4.912, -1.117], [-2.234, 9.564, -1.117], [-4.468, 11.288, -1.117], [2.234, 3.188, -1.117], [0.0, 4.912, -1.117], [-2.234, 3.188, -1.117], [-4.468, 6.376, 1.117], [-2.234, 7.841, 1.117], [-8.936, 6.376, 1.117], [-6.702, 7.841, 1.117], [0.0, 6.376, 1.117], [2.234, 7.841, 1.117], [-4.468, 4.912, 3.351], [-2.234, 9.564, 3.351], [-4.468, 11.288, 3.351], [2.234, 3.188, 3.351], [0.0, 4.912, 3.351], [-2.234, 3.188, 3.351], [-4.468, 6.376, 5.585], [-2.234, 7.841, 5.585], [-8.936, 6.376, 5.585], [-6.702, 7.841, 5.585], [0.0, 6.376, 5.585], [2.234, 7.841, 5.585], [-4.477, 4.939, 7.846], [-2.253, 9.613, 7.756], [-4.48, 11.32, 7.886], [2.257, 3.153, 7.85], [0.021, 4.9, 7.801], [-2.236, 3.229, 7.76], [2.238, 7.809, 9.947], [-2.259, 7.848, 9.963], [-0.031, 6.388, 10.005], [-4.474, 6.354, 10.129], [-4.462, 12.741, 10.193], [-6.705, 7.852, 10.153], [-2.206, 3.337, 11.921], [-2.239, 9.692, 12.023], [0.002, 5.123, 12.311], [2.197, 3.306, 12.291], [-4.446, 5.003, 12.431], [-4.455, 11.397, 12.544], [-1.44, 1.921, 14.358], [-2.414, 8.174, 14.454], [-1.936, 5.073, 14.937], [-6.41, 8.245, 14.884], [0.329, 8.264, 15.577], [-2.342, 11.145, 15.614], [2.959, 5.362, 15.595], [0.5, 3.545, 15.78], [-4.387, 6.571, 15.801], [-4.554, 9.284, 16.517], [-8.264, 7.195, 16.493], [-3.992, 4.25, 16.917], [0.094, 5.88, 16.849], [-1.452, 3.322, 17.96], [-2.433, 6.825, 17.955], [2.569, 6.713, 18.083], [-2.044, 9.824, 18.08], [-4.223, 11.437, 18.135], [1.979, 3.481, 18.179], [-5.862, 6.631, 18.232], [0.261, 8.257, 18.333], [-4.438, 4.249, 19.597], [0.422, 1.198, 19.182], [0.427, 5.859, 19.507], [-4.296, 8.939, 19.267], [-2.548, 1.952, 20.817], [-7.092, 4.963, 20.713], [3.043, 5.153, 20.692], [-1.432, 8.207, 20.815], [-4.182, 6.679, 20.781], [0.222, 3.436, 20.737], [-1.99, 5.044, 20.481], [-6.437, 8.293, 20.865], [-4.084, 9.151, 21.94], [0.083, 5.778, 22.125], [-4.019, 4.391, 22.25], [0.115, 0.932, 21.798], [-2.592, 6.688, 23.425], [1.977, 3.53, 23.324], [-1.364, 3.616, 23.388], [-5.951, 6.643, 23.264], [-4.197, 11.487, 23.408], [0.224, 8.227, 23.298], [-1.918, 9.944, 23.384], [2.439, 6.579, 23.295], [0.185, 1.3, 24.401], [-4.208, 4.051, 24.906], [-4.173, 9.045, 24.61], [0.275, 5.879, 24.748]]}}], "notes_on_the_results": {"notes": ["in cell 1 the two interfaces together are rich in the semiconductor's anions, as the search could choose among a face's endings and add atoms; a real contact with fewer to draw on could have another barrier", "the search could add or remove atoms at the chemical potentials given, as if from a reservoir, and the interface energy includes what that gained; had the two crystals been their only source, with pure elements left over or the alloy's proportions shifted, the same cells would give 1.17 J/m², or less if those elements reacted in turn"]}, "run_times": ["structure search with the learned potential PET-MAD, 2 runs (139 to 205 atoms): 705 to 1,305 s each on 16 vCPUs (AMD EPYC, Intel Xeon).", "r²SCAN relaxation in our DFT code (139 atoms): 380 s on 16 vCPUs (AMD EPYC).", "r²SCAN single point in our DFT code (139 atoms): 963 s on 16 vCPUs (AMD EPYC)."]}